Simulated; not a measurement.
{"formula": "LaAu6", "space_group": "C2/c", "property": "relaxed structure and formation energy", "method": {"name": "r²SCAN", "program": "dft", "known_error": "On alloys and other crystals with few anions or none in our tests, it missed measured formation enthalpies by 0.05 eV per atom and volumes by 1.5% on average. Its competing phases and elements may have used any of our builds. Put on one zero, their energies agreed within 0.13 meV per atom in nine of ten, but about one magnetic run in fifty ended in another state."}, "notes": ["A learned potential took the relaxation's first steps, and DFT finished it. No distortion of lower symmetry was looked for, except any that an order of spins or orbitals brings, so the crystal may be unstable against one.", "The values with spin–orbit coupling rest on a further run, with no atom moved. All the others leave it out.", "The hull is built from a list of measured and predicted phases of these elements, in the same method. Most of those were relaxed by a learned potential and then loosely by DFT, which in a few left the potential's cell as it was.", "In our tests the cohesive energies of 22 transition metals missed by 0.4 eV per atom on average, and a compound carries its elements' errors in proportion.", "The states at the Fermi level are averaged over about 0.1 eV.", "A label such as Au1 counts that element's sites, in the structure's order.", "The formation energy is relative to double hcp La and fcc Au."], "values": {"formation_energy_eV_per_atom": -0.484, "energy_above_hull_meV_per_atom": 0, "cohesive_energy_eV_per_atom": 3.98, "band_gap_eV": 0.0, "states_at_fermi_level_per_eV_per_atom": 0.35, "unenhanced_sommerfeld_coefficient_mJ_per_K2_per_mol_of_atoms": 0.83, "density_g_per_cm3": 15.58, "volume_Å3_per_atom": 20.1, "magnetic_order": "none", "formation_energy_with_spin_orbit_eV_per_atom": -0.488, "band_gap_with_spin_orbit_eV": 0.0, "states_at_fermi_level_with_spin_orbit_per_eV_per_atom": 0.37, "dimensions_of_bonding": 3, "is_polar": false, "nearest_neighbours_Å": {"Au–Au": 2.76, "La–Au": 3.18}, "neighbours": {"La": "16 Au (14 at 3.18 to 3.35 and 2 at 3.77 Å)", "Au1": "9 Au at 2.76 to 3.35 Å and 2 La at 3.27 and 3.32 Å", "Au2": "9 Au (8 at 2.79 to 2.94 and 1 at 3.40 Å) and 3 La (1 at 3.32, 1 at 3.35 and 1 at 3.77 Å)", "Au3": "10 Au at 2.76 to 3.48 Å and 3 La (1 at 3.18, 1 at 3.20 and 1 at 3.27 Å)"}, "lowest_mixture_of_other_formulas": [{"formula": "La14Au51", "space_group": "P-6", "share_of_atoms": 0.663, "formation_energy_eV_per_atom": -0.712, "structure_is_from": "the Materials Project"}, {"formula": "Au", "share_of_atoms": 0.337}], "energy_above_that_mixture_meV_per_atom": -12}, "structure": {"cell": {"a": 7.914, "b": 7.941, "c": 9.083, "beta": 99.6}, "sites": [["La", "4e", 0, 0.19, 0.25], ["Au", "8f", 0.1002, 0.4387, 0.6365], ["Au", "8f", 0.1451, 0.1844, 0.8747], ["Au", "8f", 0.1971, 0.0828, 0.582]], "relaxed_in": "r²SCAN", "before_relaxation": {"source": "a calculated one from the Open Quantum Materials Database", "space_group": "C2/c", "cell": {"a": 7.895, "b": 7.877, "c": 9.218, "beta": 100.33}, "sites": [["La", "4e", 0, 0.1858, 0.25], ["Au", "8f", 0.099, 0.4426, 0.6363], ["Au", "8f", 0.1468, 0.188, 0.8726], ["Au", "8f", 0.1972, 0.0818, 0.5811]]}}, "notes_on_the_results": {"notes": ["Learned potentials relaxed some other structures of this formula and put them higher, and DFT didn't calculate them, so one may still be lower. The nearest are in space groups Pnma and P2_1/c, and are estimated to lie about 25 and 25 meV per atom higher.", "The relaxed crystal is itself among the listed phases, one built by analogy with a form of PrAu₆.", "No lower state came from starting with parallel spins."]}, "run_times": {"relaxation_and_ground_state": ["The learned potential PET-MAD, first guess at the structure, which DFT may not use (14 atoms): 15 s on 4 vCPUs (AMD EPYC).", "r²SCAN single point, 2 runs (14 atoms): 15 s (120 k-points, light settings) and 18 s (30 k-points, spin-polarised) on 4 vCPUs (Intel Xeon).", "r²SCAN single point, 3 runs (14 atoms): from 14 s (120 k-points, spin-polarised, light settings) to 15 s (324 k-points) on 16 vCPUs (AMD EPYC), summing to 43 s.", "r²SCAN relaxation (14 atoms, 147 k-points, 6 steps): 23 s on 16 vCPUs (AMD EPYC).", "r²SCAN single point with band energies (14 atoms, 147 k-points, bands at 219 k-points): 26 s on 16 vCPUs (AMD EPYC).", "r²SCAN single point with density of states (14 atoms, 75 k-points, 600-point k-mesh for the density of states): 22 s on 16 vCPUs (AMD EPYC).", "r²SCAN+SOC single point with density of states (14 atoms, 75 k-points, 600-point k-mesh for the density of states): 77 s on 16 vCPUs (AMD EPYC).", "Together these used 54 vCPU-minutes."]}}